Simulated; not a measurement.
{"material": "amorphous SiO₂/largely crystalline HfO₂ with an oxide layer of 50% Ca and 50% Zr", "family": "dipole layers between amorphous silica and largely crystalline hafnia", "design": {"dopant": "Zr", "codopant": "Ca", "share": 50}, "added_cations_1e14_per_cm2": {"Ca": 3.63, "Zr": 3.63}, "method": "Learned potentials made this structure. NEP89 quenched the two films, and PET-MAD relaxed them, and then, with every mass set to 25 u, melted the middle of the stack at 5000 K, held it at 3200 K for 4.5 ps, cooled it to 1400 K in 9 ps and then to 100 K, and relaxed it. r²SCAN at 500 eV (PAW, Γ point, dipole correction) then relaxed it for up to 12 steps, towards 0.12 eV/Å. Atoms tagged 0 stayed where the potentials put them, and those tagged 2 moved as one body. The undoped stacks' and crystalline oxides' values were calculated beforehand in the DFT code, with the same PAW files. A threshold shift is the vacuum step of a blank, which is the same stack with a layer of HfO₂, less this stack's.", "check_against_measurements": "This method missed its check: for six elements, differences between mean shifts were 0.32 V off, where 0.25 was allowed and predicting no change gives 0.44. That supports a large change's direction, and not its size. The other quantities are unchecked. No measured shift was compared for Ca. No measured shift was compared for Zr.", "limits": "There is no silicon channel, gate metal or fixed charge, and the layer was put at the interface by hand. The potentials have no explicit long-range electrostatics. PET-MAD's energies favour large dipoles more than r²SCAN's do, so it probably exaggerates differences between layers. The slab's free faces can set its gap. The melt's height is fixed by an assumed volume for each oxide, which the added thickness mostly repeats.", "note": "This is one small glass. Its step scatters from glass to glass by 0.6 to 1.2 V, depending on the layer, so only the mean of many is a prediction. A state's shares are as the DFT code divides it among the atoms, and another division would give other shares.", "zero_of_the_shifts": "The blank only adds HfO₂ to HfO₂, which should shift nothing, yet its vacuum step lies 0.26 ± 0.05 V from that of the stack with no layer, for an unknown cause. So the zero of these shifts is unsure by about that much, and those from the blank were mostly more negative than the measured ones.", "threshold_shift_of_all_cells_V": {"mean": -0.482, "standard_error": 0.075, "cells": 127, "mean_from_the_stack_with_no_layer": -0.213}, "r2SCAN": {"vacuum_step_hafnia_less_silica_eV": -1.794, "slab_gap_eV": 3.815, "highest_filled_state_shares": {"Si": 0.04, "O": 0.95, "Hf": 0.0, "Ca": 0.01, "Zr": 0.0}, "lowest_empty_state_shares": {"Si": 0.0, "O": 0.42, "Hf": 0.55, "Ca": 0.0, "Zr": 0.02}, "threshold_shift_V": -0.001, "largest_force_left_eV_per_angstrom": 0.118, "dopants": {"Ca": {"effective_coordination_number": 4.65, "oxygen_bond_angstrom": 2.347, "share_of_its_oxygens_on_Si": 0.61, "share_of_its_oxygens_on_Hf": 0.33}, "Zr": {"effective_coordination_number": 4.93, "oxygen_bond_angstrom": 2.053, "share_of_its_oxygens_on_Si": 0.06, "share_of_its_oxygens_on_Hf": 0.78}}, "Si_O_Si_bridges": 45, "oxygens_on_one_Si": 7, "O_O_bonds": 0}, "structure_from_the_learned_potentials": {"cell_angstrom": [10.5, 10.5, 29.0], "elements": "Si O O Si O O Si O O O O O O O O O O O Si Si O Si O O O O Si Si O O Si O O Si Si O Si O Si Si O O O O Si Si O O O O O O O Si Si O O O Si Si Si O O Si O O O Si O O O Si O O O O Hf O O O O Hf O O O O Hf O O O O O O Hf O Hf O O Hf O O O O Hf Hf Hf Hf Hf O Hf Hf Hf Hf O Hf Hf Hf O Hf O O O O Hf O Hf O O O O O O O O O O Hf O O Hf O Hf O O O Ca O O O O Zr Zr Ca Zr Ca Ca O Zr O O O O O O", "tags": "00100110100011011001000010011011101100100111100001101101110010010111010111121121111211222212122221221222112121112122112211122111221212221122211211111111111111111111", "positions_angstrom": [[9.808, 4.388, 6.193], [6.827, 3.411, 7.987], [8.239, 7.394, 13.953], [0.954, 9.727, 6.64], [6.502, 7.398, 5.644], [4.832, 6.788, 10.188], [2.939, 4.465, 9.395], [2.878, 5.903, 8.549], [8.522, 7.604, 9.984], [0.759, 0.532, 5.655], [5.803, 4.938, 6.196], [9.678, 7.114, 7.648], [4.846, 6.312, 12.821], [4.468, 10.452, 11.244], [9.866, 4.404, 7.808], [2.993, 8.356, 9.284], [9.293, 1.194, 12.283], [4.779, 7.23, 7.481], [6.358, 0.833, 6.628], [8.716, 0.046, 11.382], [8.28, 4.0, 5.799], [10.03, 7.358, 6.085], [0.396, 3.266, 5.7], [7.738, 0.859, 7.527], [6.532, 4.162, 10.403], [0.888, 8.255, 5.959], [6.811, 3.658, 6.39], [9.616, 7.997, 13.351], [1.934, 9.749, 11.216], [4.859, 0.7, 7.344], [10.407, 4.192, 9.316], [2.643, 7.238, 11.612], [5.682, 1.87, 12.438], [3.263, 0.778, 7.779], [5.825, 3.259, 9.25], [3.334, 4.788, 10.996], [3.914, 7.117, 8.824], [10.159, 9.804, 7.662], [5.806, 0.845, 11.19], [6.037, 6.415, 6.84], [4.265, 3.652, 8.806], [6.819, 2.261, 14.807], [5.88, 1.736, 9.834], [1.5, 3.688, 9.295], [3.926, 6.259, 11.499], [0.844, 1.93, 6.505], [7.196, 6.24, 7.998], [6.655, 10.052, 5.647], [10.175, 5.834, 5.518], [2.358, 1.594, 11.859], [0.094, 5.601, 10.025], [2.39, 1.992, 7.068], [0.446, 7.967, 10.175], [2.946, 0.487, 10.906], [7.415, 8.677, 6.042], [9.132, 9.147, 12.215], [9.197, 3.489, 10.222], [3.057, 0.934, 9.357], [9.21, 0.554, 8.174], [8.287, 7.394, 8.416], [6.397, 2.961, 13.4], [6.299, 2.237, 5.784], [8.869, 8.301, 5.397], [1.945, 8.272, 10.556], [10.222, 1.77, 7.705], [8.405, 5.744, 11.38], [7.053, 10.323, 11.355], [8.014, 4.212, 11.134], [7.6, 8.695, 7.684], [9.069, 0.268, 9.778], [2.43, 9.941, 7.308], [9.859, 6.815, 10.78], [7.404, 2.896, 17.644], [9.653, 0.277, 15.922], [1.563, 6.138, 17.63], [6.332, 9.221, 23.592], [6.304, 4.67, 18.114], [2.706, 8.235, 19.595], [2.834, 9.224, 23.594], [8.098, 8.539, 17.662], [10.051, 8.264, 19.222], [9.885, 9.674, 17.595], [3.78, 1.346, 14.93], [4.579, 6.818, 21.589], [3.039, 4.493, 15.787], [4.562, 5.889, 18.023], [4.577, 2.821, 23.165], [9.831, 6.782, 23.55], [1.081, 9.543, 21.78], [2.831, 3.969, 23.603], [5.15, 3.914, 13.826], [6.328, 1.528, 23.536], [4.632, 3.298, 17.692], [2.831, 0.158, 22.06], [1.073, 1.573, 21.58], [6.333, 0.159, 22.063], [4.577, 1.568, 21.58], [3.267, 7.144, 15.146], [9.832, 0.162, 22.066], [9.832, 9.226, 23.598], [9.876, 5.791, 19.976], [4.582, 9.541, 21.774], [8.081, 1.572, 21.584], [4.583, 8.075, 23.17], [1.13, 2.095, 19.423], [7.883, 2.094, 19.5], [1.078, 2.82, 23.17], [4.521, 5.574, 14.933], [6.326, 3.969, 23.593], [1.043, 6.882, 19.474], [8.232, 7.054, 19.352], [1.434, 7.277, 15.715], [8.084, 8.075, 23.171], [8.009, 5.757, 17.876], [6.329, 5.409, 22.069], [2.83, 5.41, 22.076], [6.512, 9.708, 18.201], [9.321, 3.358, 15.817], [1.082, 8.077, 23.175], [9.829, 1.53, 23.541], [1.347, 3.227, 17.67], [2.776, 5.674, 19.921], [1.312, 8.83, 17.061], [9.831, 5.412, 22.077], [8.084, 6.821, 21.588], [4.663, 7.24, 19.498], [8.469, 0.547, 18.306], [6.28, 0.545, 19.796], [8.082, 4.295, 21.783], [8.085, 9.544, 21.778], [2.906, 3.136, 19.657], [2.831, 6.782, 23.546], [6.185, 3.188, 19.787], [2.827, 1.527, 23.531], [1.08, 4.296, 21.788], [6.334, 6.779, 23.541], [2.94, 4.576, 18.092], [2.893, 0.522, 19.969], [4.576, 4.292, 21.778], [8.079, 2.823, 23.17], [9.828, 3.972, 23.602], [4.54, 1.967, 19.494], [6.336, 5.772, 19.896], [1.077, 6.823, 21.592], [0.247, 5.725, 15.284], [3.195, 2.838, 13.36], [4.175, 0.798, 17.827], [6.127, 5.299, 16.013], [6.501, 8.233, 19.685], [0.261, 8.452, 14.423], [0.779, 3.812, 15.737], [2.789, 9.771, 18.314], [6.945, 7.422, 11.986], [8.284, 1.688, 16.192], [0.636, 0.72, 13.314], [8.392, 5.685, 15.569], [10.314, 6.928, 12.352], [5.036, 1.796, 16.172], [6.495, 0.382, 16.519], [9.774, 2.618, 19.727], [4.657, 8.778, 18.044], [0.822, 0.369, 18.495], [7.663, 3.627, 12.641], [1.175, 2.681, 14.277]]}, "structure_after_r2SCAN": {"cell_angstrom": [10.5, 10.5, 29.0], "elements": "Si O O Si O O Si O O O O O O O O O O O Si Si O Si O O O O Si Si O O Si O O Si Si O Si O Si Si O O O O Si Si O O O O O O O Si Si O O O Si Si Si O O Si O O O Si O O O Si O O O O Hf O O O O Hf O O O O Hf O O O O O O Hf O Hf O O Hf O O O O Hf Hf Hf Hf Hf O Hf Hf Hf Hf O Hf Hf Hf O Hf O O O O Hf O Hf O O O O O O O O O O Hf O O Hf O Hf O O O Ca O O O O Zr Zr Ca Zr Ca Ca O Zr O O O O O O", "tags": "00100110100011011001000010011011101100100111100001101101110010010111010111121121111211222212122221221222112121112122112211122111221212221122211211111111111111111111", "positions_angstrom": [[9.808, 4.388, 6.193], [6.827, 3.411, 7.987], [8.306, 7.766, 13.809], [0.954, 9.727, 6.64], [6.502, 7.398, 5.644], [4.876, 6.805, 10.134], [2.955, 4.477, 9.393], [2.878, 5.903, 8.549], [8.568, 7.763, 9.94], [0.759, 0.532, 5.655], [5.803, 4.938, 6.196], [9.678, 7.114, 7.648], [4.95, 6.498, 12.708], [4.486, 10.6, 11.339], [9.866, 4.404, 7.808], [3.045, 8.388, 9.266], [9.212, 1.476, 12.277], [4.779, 7.23, 7.481], [6.358, 0.833, 6.628], [8.73, 0.293, 11.37], [8.28, 4.0, 5.799], [10.03, 7.358, 6.085], [0.396, 3.266, 5.7], [7.738, 0.859, 7.527], [6.529, 4.273, 10.35], [0.888, 8.255, 5.959], [6.811, 3.658, 6.39], [9.71, 8.31, 13.216], [2.013, 9.761, 11.229], [4.859, 0.7, 7.344], [10.427, 4.267, 9.312], [2.658, 7.235, 11.552], [5.694, 2.155, 12.352], [3.263, 0.778, 7.779], [5.834, 3.308, 9.24], [3.406, 4.814, 10.999], [3.914, 7.117, 8.824], [10.159, 9.804, 7.662], [5.814, 0.995, 11.218], [6.037, 6.415, 6.84], [4.265, 3.652, 8.806], [6.918, 2.658, 14.652], [5.896, 1.792, 9.816], [1.508, 3.726, 9.325], [3.982, 6.322, 11.437], [0.844, 1.93, 6.505], [7.196, 6.24, 7.998], [6.655, 10.052, 5.647], [10.175, 5.834, 5.518], [2.301, 1.67, 11.808], [0.129, 5.687, 10.0], [2.39, 1.992, 7.068], [0.501, 8.044, 10.073], [2.948, 0.54, 10.924], [7.415, 8.677, 6.042], [9.273, 9.409, 12.061], [9.196, 3.606, 10.205], [3.085, 0.933, 9.361], [9.21, 0.554, 8.174], [8.287, 7.394, 8.416], [6.399, 3.287, 13.275], [6.299, 2.237, 5.784], [8.869, 8.301, 5.397], [1.984, 8.322, 10.52], [10.222, 1.77, 7.705], [8.439, 5.924, 11.276], [7.07, 10.488, 11.418], [8.026, 4.399, 11.044], [7.6, 8.695, 7.684], [9.066, 0.414, 9.777], [2.43, 9.941, 7.308], [9.898, 6.937, 10.721], [7.612, 3.548, 17.396], [9.827, 0.845, 15.606], [1.719, 6.765, 17.393], [6.512, 9.942, 23.313], [6.464, 5.288, 17.87], [2.876, 8.91, 19.318], [3.014, 9.945, 23.315], [8.288, 9.159, 17.403], [10.231, 8.932, 18.956], [10.093, 10.275, 17.3], [3.802, 1.732, 14.761], [4.759, 7.539, 21.311], [3.112, 5.012, 15.626], [4.716, 6.524, 17.717], [4.757, 3.542, 22.887], [10.011, 7.503, 23.272], [1.261, 10.264, 21.502], [3.011, 4.69, 23.324], [5.131, 4.156, 13.822], [6.508, 2.249, 23.258], [4.796, 3.922, 17.443], [3.011, 0.879, 21.782], [1.253, 2.294, 21.302], [6.513, 0.88, 21.785], [4.757, 2.289, 21.301], [3.43, 7.638, 14.898], [10.012, 0.884, 21.788], [10.012, 9.947, 23.32], [10.052, 6.472, 19.698], [4.762, 10.262, 21.496], [8.261, 2.293, 21.306], [4.763, 8.796, 22.892], [1.329, 2.706, 19.151], [8.059, 2.729, 19.215], [1.258, 3.542, 22.892], [4.626, 6.014, 14.769], [6.506, 4.69, 23.315], [1.221, 7.57, 19.211], [8.401, 7.699, 19.065], [1.608, 7.776, 15.504], [8.264, 8.796, 22.892], [8.158, 6.386, 17.607], [6.509, 6.13, 21.791], [3.01, 6.131, 21.797], [6.712, 10.316, 17.971], [9.466, 3.858, 15.546], [1.262, 8.798, 22.897], [10.009, 2.251, 23.262], [1.49, 3.853, 17.45], [2.973, 6.369, 19.652], [1.495, 9.423, 16.77], [10.011, 6.133, 21.798], [8.264, 7.542, 21.31], [4.818, 7.885, 19.204], [8.659, 1.167, 18.004], [6.467, 1.213, 19.523], [8.262, 5.016, 21.505], [8.265, 10.264, 21.499], [3.082, 3.804, 19.421], [3.011, 7.503, 23.268], [6.366, 3.845, 19.531], [3.007, 2.248, 23.253], [1.26, 5.017, 21.51], [6.514, 7.5, 23.262], [3.091, 5.199, 17.859], [3.044, 1.197, 19.697], [4.756, 5.013, 21.5], [8.259, 3.544, 22.892], [10.008, 4.693, 23.324], [4.713, 2.631, 19.22], [6.49, 6.434, 19.618], [1.257, 7.544, 21.314], [0.408, 6.231, 15.069], [3.228, 3.124, 13.047], [4.268, 1.462, 17.577], [6.288, 5.775, 15.751], [6.673, 8.873, 19.444], [0.339, 8.883, 14.242], [0.93, 4.322, 15.489], [2.952, 10.421, 18.02], [7.027, 7.73, 11.886], [8.408, 2.222, 15.99], [0.557, 1.094, 13.411], [8.543, 6.069, 15.338], [10.342, 7.135, 12.289], [5.084, 2.38, 15.89], [6.575, 0.988, 16.349], [9.965, 3.181, 19.46], [4.838, 9.429, 17.79], [1.002, 0.993, 18.185], [7.676, 3.942, 12.574], [1.282, 3.162, 14.041]]}, "run_times": ["melt and quench of 2 cells with the learned potential PET-MAD, 64 runs (164 atoms): 1,963 to 5,732 s each on 4 vCPUs (AMD EPYC, Intel Xeon).", "r²SCAN relaxation, 127 runs (164 atoms): 104 to 916 s each on 16 vCPUs (AMD EPYC, Intel Xeon).", "HSE06 single point, 4 runs (164 atoms): 477 to 692 s each on 16 vCPUs (AMD EPYC, Intel Xeon)."]}